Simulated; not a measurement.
{"formula": "Nb3V3B4", "space_group": "Amm2", "property": "orbital make-up of the electronic states", "method": {"name": "r²SCAN, with Löwdin's projections of the states", "program": "our DFT code", "known_error": "In our tests on 61 crystals, our DFT code and VASP agreed within 0.05 eV on a centre and 1 point on a share nine times in ten, but another choice of orbitals often changes a share by 10 to 60% of itself, and typically moves a centre by 0.1 eV, or by 0.3 for an early metal's d and 0.7 for a metal's p."}, "notes": ["Our DFT code projects the states on free atoms' orbitals, made orthogonal by Löwdin's method, and our own script averages over energy, so counts and shares are approximate.", "A shell's centre is the mean energy of the middle 80% of its filled states, over all its element's atoms, and its marks are the means around their 10% and 90% points. Its count includes its share of the bonds, so a formally empty shell has one too.", "Energies are from the Fermi level, and states are counted down to −17 eV. A shell may have gaps between its marks, so its centre is a mean and needn't be a level. Weight in a distant band can pull a mark far out, and the centre too.", "Densities of states are of both spins, and are converged to about 5%, except beside narrow peaks and in dips. Those at the Fermi level are averaged over about 0.1 eV, so beside a steep edge they take in its tail.", "The rest of the states lies in shells that aren't named, such as most elements' outer s, or in no orbital, as between the atoms. Most metals' empty p shells aren't projected on, so their neighbours' counts and shares take in part of that weight."], "structure": {"cell": {"a": 3.2, "b": 8.426, "c": 8.379}, "sites": [["Nb", "2a", 0, 0, 0], ["Nb", "4d", 0, 0.1813, 0.3232], ["V", "2a", 0, 0, 0.6421], ["V", "4e", 0.5, 0.2463, 0.5729], ["B", "2b", 0.5, 0, 0.2136], ["B", "2b", 0.5, 0, 0.4375], ["B", "4e", 0.5, 0.1061, 0.8143]], "relaxed_in": "r²SCAN", "starting_structure": "a calculated one from the Alexandria database"}, "values": {"filled_shells": {"Nb 4d": {"electrons_per_atom": 4.2, "centre_eV": -2.71, "lower_mark_eV": -6.4, "upper_mark_eV": -0.8}, "V 3d": {"electrons_per_atom": 3.8, "centre_eV": -1.7, "lower_mark_eV": -4.3, "upper_mark_eV": -0.5}, "B 2p": {"electrons_per_atom": 2.6, "centre_eV": -3.38, "lower_mark_eV": -6.6, "upper_mark_eV": -1.5}}, "states_at_the_fermi_level_per_eV_per_atom": 0.33, "mean_states_per_eV_per_atom_in_ranges_from_the_fermi_level": {"−1.5 to 0 eV": 0.7, "−0.3 to 0 eV": 0.37, "0 to 0.3 eV": 0.28, "0 to 1.5 eV": 0.39}, "shares_at_the_fermi_level_percent": {"V 3d": 56, "Nb 4d": 26, "B 2p": 9, "the rest": 8}, "states_at_the_fermi_level_per_eV_per_atom_of_its_element": {"Nb 4d": 0.29, "V 3d": 0.61, "B 2p": 0.073}}, "ground_state": {"method": "r²SCAN", "program": "our DFT code", "energy_above_hull_meV_per_atom": 30, "magnetic_order": "none"}, "notes_on_the_results": {"notes": ["Within 1.5 eV of the Fermi level the density of states, per eV and atom and averaged over about 0.1 eV, is highest (0.91) at −1.30 eV. Within 1.5 eV of the Fermi level it is lowest (0.27) at +0.20 eV."]}, "run_times": {"this_property": ["Our DFT code, r²SCAN single point with density of states (10 atoms, 396 k-points, 2,541-point k-mesh for the density of states): 30 s on 16 vCPUs (AMD EPYC)."]}}